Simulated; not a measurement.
{"formula": "CaGa2Te4", "space_group": "I422", "property": "effective masses", "method": {"name": "r²SCAN+rVV10 without spin–orbit coupling or phonons, as the bare bands' conductivity masses, averaged over each edge's carriers at 300 K", "program": "The DFT code and BoltzTraP2 26.3.1", "known_error": "In our tests against HSE06 with spin–orbit coupling, r²SCAN's mean masses were 8% off for the electrons of 12 semiconductors and 13% off for the holes of nine, which were mostly too light."}, "notes": ["A carrier's mass is the harmonic mean over directions.", "The distance to the next band is the least at one k-point, among the states within 0.1 eV of the edge.", "Spin–orbit coupling on its heavy atoms can change the masses markedly.", "Coordinates of k are in the reciprocal axes of the conventional cell.", "The remaining notes are on the crystal's structure and ground state.", "With spin–orbit coupling a gap in r²SCAN+rVV10 is usually too narrow, so it needn't be nearer the real one than the gap without."], "caution": "The crystal's structure or ground state is in some doubt; see the notes after the results.", "values": {"electron_mass_mₑ": 0.21, "electron_masses_by_direction_mₑ": {"in the ab plane": 0.21, "along c": 0.2}, "electron_density_of_states_mass_mₑ": 0.2, "effective_density_of_conduction_states_at_300_K_per_cm3": 2.3e+18, "conduction_bottom_at": "zone-boundary point k = (1, 0, 0)", "distance_to_the_next_conduction_band_eV": 2.3, "hole_mass_mₑ": 0.38, "hole_masses_by_direction_mₑ": {"in the ab plane": 0.84, "along c": 0.18}, "hole_density_of_states_mass_mₑ": 0.73, "effective_density_of_valence_states_at_300_K_per_cm3": 1.5e+19, "valence_top_at": "Γ", "distance_to_the_next_valence_band_eV": 0.06}, "structure": {"cell": {"a": 8.061, "c": 6.657}, "sites": [["Ca", "2a", 0, 0, 0], ["Ga", "4c", 0, 0.5, 0], ["Te", "8j", 0.179, 0.679, 0.25]], "relaxed_in": "r²SCAN+rVV10", "starting_structure": "a calculated one from the Alexandria database"}, "ground_state": {"method": "r²SCAN+rVV10", "program": "dft", "energy_above_hull_meV_per_atom": 40, "magnetic_order": "none"}, "notes_on_the_results": {"notes": ["The remaining notes are on the crystal's structure and ground state.", "Another structure of this formula, one built by analogy with a form of SrGa₂Te₄, in space group Cccm, lies 18 meV per atom below the crystal.", "In r²SCAN+rVV10, a gap as narrow as this crystal's is often half the real one, or less."]}, "run_times": {"this_property": ["r²SCAN+rVV10 single point with band energies (7 atoms, 5×5×5 k-mesh, bands at 36 k-points): 23 s on 4 vCPUs (Intel Xeon).", "r²SCAN+rVV10 single point with band energies, 5 runs (7 atoms, 5×5×5 k-mesh): from 10 s (bands at 231 k-points) to 15 s (bands at 320 k-points) on 16 vCPUs (AMD EPYC), summing to 66 s.", "BoltzTraP2, band interpolation and Boltzmann transport (7 atoms, 4 bands, 624 irreducible k-points): 16 s on 4 vCPUs (AMD EPYC).", "Together these used 20 vCPU-minutes."]}}